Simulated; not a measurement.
{"material": "amorphous Si₀.₆Ti₀.₄O₂ on Si", "family": "amorphous insulators on silicon, germanium and other cubic channels", "design": {"channel": "Si", "host": "Si", "guest": "Ti", "share": 0.4, "nitrogen": 0}, "what": "one cell of amorphous Si₀.₆Ti₀.₄O₂", "formula": "Ti15O74Si22", "method": "Quenched from the melt with the learned potential PET-MAD, which also gave the vibrations, and relaxed with its cell in r²SCAN (our DFT code). The gap with vibrations is from one snapshot, so its difference from the gap at rest is noisy. A gap is at Γ. It passes over one filled level for every 20 anions, and up to as many empty ones that are spread over fewer than ten atoms. The optical permittivity is from r²SCAN in VASP.", "check_against_measurements": {"summary": "This method failed its check, against internal photoemission from one group on 12 channels and photoemission from seven groups on silicon. Between channels, a change in the insulator's conduction edge over the channel's valence edge was 0.68 eV off (root mean square), where 0.5 was allowed and predicting no change gives 0.70. A change of insulator was 0.69 eV off for electrons, against 0.64, and 0.87 for holes, against 0.92. Without silica, both were about twice as far off as predicting no change. Against internal photoemission, the conduction edges of insulators other than silica lay 0.5 eV too low on silicon, on average, and 0.5 eV too high on germanium. Barriers for holes were 0.7 eV too high on average, and Al₂O₃'s and HfO₂'s on silicon 0.9 to 2.3 eV too high. Nine of the alloy channels weren't compared, SiGe among them. The channel's gap, which the barrier for electrons subtracts, is unchecked, as are the density, the permittivity and the bonds.", "properties": {}}, "caveats": ["By our own rule, a cell is partly crystallised if its cations' strongest Bragg peak is over half a perfect crystal's. Glassy ones have 0.15 to 0.4 of it, and some lie between.", "The hybrid's gaps of these glasses can miss those of real films by about 2 eV either way. Silica's is 9.9 eV against a measured 8.9 (Afanas'ev and Stesmans, 2000)."], "quench_ps": 13.8, "partly_crystallised": false, "density_g_cm3": 2.392, "optical_permittivity_zz": 2.642, "gap_ev": {"r2scan": 3.897, "hse06": 5.168, "dielectric_dependent_pbe0": 7.26, "dielectric_dependent_pbe0_with_vibrations": 7.096}, "cations": {"Si": {"anions_around": 4.0, "median_bond_angstrom": 1.624}, "Ti": {"anions_around": 4.6, "median_bond_angstrom": 1.829}}, "largest_force_left_ev_angstrom": 0.023, "structure_from_learned_potential": {"lattice_angstrom": [[12.056, 0.0, 0.0], [0.0, 12.056, 0.0], [0.0, 0.0, 12.056]], "sites_fractional": [["Ti", 0.4594, 0.1798, 0.2387], ["O", 0.9085, 0.0752, 0.0093], ["O", 0.7224, 0.841, 0.4256], ["Ti", 0.9618, 0.4465, 0.8389], ["Si", 0.8932, 0.2116, 0.7442], ["Ti", 0.5718, 0.8194, 0.446], ["O", 0.1336, 0.4708, 0.1618], ["Si", 0.1307, 0.8242, 0.2731], ["Si", 0.5277, 0.6267, 0.2471], ["O", 0.3035, 0.2377, 0.4476], ["Si", 0.8683, 0.368, 0.3087], ["O", 0.0641, 0.9136, 0.3474], ["O", 0.3696, 0.7392, 0.6459], ["Si", 0.0224, 0.1924, 0.3575], ["Si", 0.196, 0.4783, 0.5232], ["Si", 0.4937, 0.7612, 0.6894], ["O", 0.8012, 0.9243, 0.9059], ["O", 0.0021, 0.1224, 0.2447], ["Si", 0.0966, 0.98, 0.4592], ["O", 0.5621, 0.644, 0.693], ["O", 0.6897, 0.1072, 0.9802], ["O", 0.9857, 0.463, 0.987], ["O", 0.4015, 0.625, 0.1956], ["Ti", 0.9407, 0.1733, 0.1191], ["O", 0.2168, 0.6953, 0.074], ["O", 0.9151, 0.3411, 0.1796], ["Si", 0.118, 0.1206, 0.7288], ["O", 0.9053, 0.6967, 0.4884], ["O", 0.3773, 0.4022, 0.8109], ["O", 0.2103, 0.1495, 0.6354], ["O", 0.4747, 0.9252, 0.4039], ["O", 0.9365, 0.4864, 0.3225], ["O", 0.7373, 0.3835, 0.3233], ["O", 0.4783, 0.8282, 0.8053], ["Ti", 0.7727, 0.6834, 0.1667], ["Ti", 0.2566, 0.4112, 0.1181], ["O", 0.8047, 0.2835, 0.6714], ["O", 0.842, 0.6866, 0.9018], ["O", 0.1163, 0.8642, 0.1456], ["O", 0.5611, 0.4999, 0.2742], ["Si", 0.2791, 0.2507, 0.581], ["O", 0.5836, 0.1022, 0.2226], ["O", 0.199, 0.3611, 0.5907], ["O", 0.2522, 0.4467, 0.4033], ["Ti", 0.2606, 0.4771, 0.8683], ["Ti", 0.8887, 0.8149, 0.9611], ["O", 0.524, 0.2931, 0.3221], ["O", 0.4342, 0.1775, 0.8669], ["O", 0.2357, 0.337, 0.9871], ["O", 0.2505, 0.8663, 0.9499], ["Si", 0.1742, 0.2131, 0.9675], ["O", 0.46, 0.1948, 0.0823], ["O", 0.5255, 0.7057, 0.3557], ["Si", 0.2488, 0.3199, 0.3561], ["O", 0.2835, 0.6176, 0.8098], ["O", 0.2684, 0.1251, 0.0066], ["Ti", 0.3346, 0.9552, 0.3619], ["O", 0.1228, 0.2795, 0.3373], ["O", 0.8239, 0.1175, 0.8091], ["O", 0.633, 0.3298, 0.1401], ["O", 0.2637, 0.836, 0.2982], ["O", 0.3993, 0.2583, 0.6391], ["O", 0.5545, 0.8329, 0.5944], ["Si", 0.1559, 0.8094, 0.0289], ["O", 0.2316, 0.9833, 0.4684], ["O", 0.0429, 0.8012, 0.959], ["O", 0.8037, 0.4449, 0.8182], ["O", 0.9153, 0.2699, 0.3868], ["O", 0.621, 0.6727, 0.1601], ["Si", 0.7277, 0.3823, 0.7269], ["Ti", 0.4008, 0.8591, 0.9316], ["Si", 0.8024, 0.0567, 0.9262], ["Ti", 0.9934, 0.6119, 0.3967], ["O", 0.4238, 0.7342, 0.0123], ["O", 0.1191, 0.989, 0.759], ["Si", 0.8834, 0.6777, 0.7719], ["Ti", 0.9759, 0.4754, 0.1297], ["O", 0.9567, 0.2971, 0.8255], ["Si", 0.3435, 0.6498, 0.0774], ["O", 0.8621, 0.5721, 0.1259], ["Si", 0.6139, 0.3768, 0.2651], ["O", 0.9399, 0.8005, 0.7537], ["O", 0.3102, 0.3208, 0.2339], ["O", 0.7759, 0.6719, 0.6951], ["Si", 0.4019, 0.1216, 0.9845], ["O", 0.8047, 0.6754, 0.3134], ["O", 0.0699, 0.2227, 0.0475], ["Si", 0.7818, 0.7208, 0.4384], ["O", 0.0398, 0.9144, 0.5606], ["O", 0.2621, 0.5671, 0.5955], ["O", 0.6111, 0.3282, 0.7698], ["O", 0.4422, 0.9926, 0.986], ["O", 0.3535, 0.0789, 0.2792], ["O", 0.0773, 0.5355, 0.4936], ["O", 0.8349, 0.8024, 0.1018], ["Ti", 0.6586, 0.1782, 0.1121], ["O", 0.1599, 0.748, 0.6822], ["O", 0.3251, 0.5226, 0.027], ["O", 0.9958, 0.152, 0.6802], ["Si", 0.6779, 0.6066, 0.6343], ["Ti", 0.4648, 0.2901, 0.7715], ["Si", 0.2656, 0.6662, 0.6858], ["O", 0.1312, 0.4449, 0.819], ["O", 0.0777, 0.7017, 0.3064], ["O", 0.1517, 0.1899, 0.8387], ["O", 0.7937, 0.1732, 0.1657], ["O", 0.9685, 0.5775, 0.7544], ["O", 0.6919, 0.474, 0.633], ["O", 0.6862, 0.6502, 0.5054], ["O", 0.0487, 0.1052, 0.4539], ["Ti", 0.0656, 0.8618, 0.6967]]}, "structure_after_r2scan": {"lattice_angstrom": [[11.751, 0.026, 0.177], [0.026, 12.038, 0.099], [0.177, 0.099, 12.371]], "sites_fractional": [["Ti", 0.4546, 0.1778, 0.2347], ["O", 0.9115, 0.0711, 0.0112], ["O", 0.7198, 0.8377, 0.4146], ["Ti", 0.9649, 0.4507, 0.844], ["Si", 0.9022, 0.2166, 0.7485], ["Ti", 0.5669, 0.8138, 0.4467], ["O", 0.1395, 0.4641, 0.1559], ["Si", 0.1276, 0.8212, 0.2752], ["Si", 0.5188, 0.6213, 0.2579], ["O", 0.3086, 0.2401, 0.446], ["Si", 0.867, 0.3644, 0.303], ["O", 0.0568, 0.9039, 0.3544], ["O", 0.3701, 0.7362, 0.6324], ["Si", 0.0244, 0.19, 0.3507], ["Si", 0.1916, 0.4772, 0.5195], ["Si", 0.4898, 0.7643, 0.6853], ["O", 0.7944, 0.9279, 0.9121], ["O", 0.0136, 0.124, 0.2381], ["Si", 0.0896, 0.9755, 0.4589], ["O", 0.5624, 0.6486, 0.697], ["O", 0.6904, 0.1169, 0.9791], ["O", 0.9833, 0.4644, 0.989], ["O", 0.3962, 0.6266, 0.1971], ["Ti", 0.9442, 0.1701, 0.117], ["O", 0.2132, 0.693, 0.0776], ["O", 0.9147, 0.3387, 0.1761], ["Si", 0.1297, 0.1228, 0.7283], ["O", 0.9112, 0.7018, 0.4871], ["O", 0.3827, 0.4062, 0.8086], ["O", 0.2234, 0.1472, 0.6326], ["O", 0.4759, 0.9227, 0.3993], ["O", 0.9393, 0.4797, 0.3151], ["O", 0.7325, 0.3821, 0.3187], ["O", 0.4636, 0.8287, 0.7976], ["Ti", 0.7744, 0.6829, 0.1783], ["Ti", 0.2668, 0.4056, 0.1125], ["O", 0.8145, 0.2893, 0.6761], ["O", 0.8298, 0.6906, 0.9038], ["O", 0.1095, 0.8628, 0.1514], ["O", 0.5443, 0.4914, 0.2818], ["Si", 0.2856, 0.2536, 0.5766], ["O", 0.5808, 0.0966, 0.2149], ["O", 0.1976, 0.3599, 0.5872], ["O", 0.2549, 0.4484, 0.4027], ["Ti", 0.267, 0.4842, 0.8686], ["Ti", 0.8782, 0.8145, 0.9673], ["O", 0.5204, 0.2804, 0.3264], ["O", 0.4344, 0.1793, 0.8659], ["O", 0.2455, 0.3352, 0.9849], ["O", 0.2459, 0.8683, 0.9581], ["Si", 0.1778, 0.2152, 0.9608], ["O", 0.4564, 0.1918, 0.0789], ["O", 0.5153, 0.6962, 0.3657], ["Si", 0.2534, 0.3226, 0.3558], ["O", 0.2847, 0.6203, 0.7996], ["O", 0.2654, 0.1212, 0.004], ["Ti", 0.3329, 0.9523, 0.3588], ["O", 0.1254, 0.2807, 0.3378], ["O", 0.834, 0.1194, 0.8133], ["O", 0.6217, 0.3285, 0.1449], ["O", 0.2636, 0.8351, 0.295], ["O", 0.4062, 0.2678, 0.6345], ["O", 0.5562, 0.8363, 0.592], ["Si", 0.1497, 0.8079, 0.037], ["O", 0.228, 0.9754, 0.4665], ["O", 0.0352, 0.7952, 0.9711], ["O", 0.8037, 0.4482, 0.8209], ["O", 0.9103, 0.263, 0.3777], ["O", 0.6208, 0.6668, 0.1767], ["Si", 0.733, 0.3868, 0.7295], ["Ti", 0.3985, 0.8593, 0.9301], ["Si", 0.8054, 0.0602, 0.9289], ["Ti", 0.9879, 0.6076, 0.3915], ["O", 0.426, 0.7356, 0.0122], ["O", 0.1259, 0.9907, 0.7585], ["Si", 0.882, 0.6842, 0.7791], ["Ti", 0.9787, 0.4732, 0.1285], ["O", 0.9617, 0.3006, 0.8295], ["Si", 0.3444, 0.6503, 0.0793], ["O", 0.8639, 0.5748, 0.1295], ["Si", 0.6053, 0.3713, 0.2688], ["O", 0.9391, 0.8081, 0.7643], ["O", 0.3168, 0.3221, 0.2342], ["O", 0.7812, 0.6773, 0.6955], ["Si", 0.4032, 0.1202, 0.9819], ["O", 0.8158, 0.6664, 0.3215], ["O", 0.0663, 0.2292, 0.0357], ["Si", 0.7857, 0.722, 0.4389], ["O", 0.0292, 0.9206, 0.565], ["O", 0.2512, 0.5684, 0.591], ["O", 0.6143, 0.3285, 0.7701], ["O", 0.446, 0.9911, 0.9809], ["O", 0.3458, 0.0777, 0.2767], ["O", 0.068, 0.5276, 0.4884], ["O", 0.8247, 0.8044, 0.1071], ["Ti", 0.6575, 0.1797, 0.111], ["O", 0.1563, 0.752, 0.6785], ["O", 0.3319, 0.5248, 0.0256], ["O", 0.0071, 0.1599, 0.6818], ["Si", 0.6818, 0.6119, 0.6385], ["Ti", 0.4659, 0.2899, 0.7673], ["Si", 0.2621, 0.6661, 0.6778], ["O", 0.136, 0.4465, 0.8248], ["O", 0.0789, 0.695, 0.3033], ["O", 0.1637, 0.1926, 0.834], ["O", 0.794, 0.1719, 0.1653], ["O", 0.9733, 0.5859, 0.7663], ["O", 0.6991, 0.4794, 0.6377], ["O", 0.6885, 0.6542, 0.5112], ["O", 0.045, 0.1018, 0.4462], ["Ti", 0.0639, 0.8687, 0.6967]]}, "run_times": ["r²SCAN and HSE06 on the channel's crystal in our DFT code (8 atoms): 26 s on 16 vCPUs (Intel Xeon).", "melt, quench and vibrations of the glass with PET-MAD, 6 runs (111 atoms): 844 to 1,694 s each on 4 vCPUs (AMD EPYC, Intel Xeon).", "r²SCAN relaxation of the glass in our DFT code, 6 runs (111 atoms): 128 to 650 s each on 16 vCPUs (AMD EPYC).", "levels of the glass in our DFT code, once with HSE06 and twice with dielectric-dependent PBE0, 6 runs (111 atoms): 292 to 588 s each on 16 vCPUs (AMD EPYC, Intel Xeon).", "melt and quench of the insulator on the channel with PET-MAD, 10 runs (224 atoms): 912 to 1,207 s each on 16 vCPUs (AMD EPYC, Intel Xeon).", "r²SCAN relaxation of the stack in our DFT code, 10 runs (224 atoms): 100 to 303 s each on 16 vCPUs (AMD EPYC, Intel Xeon)."]}